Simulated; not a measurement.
{"property": "core-level binding energies and their shifts (XPS)", "molecule": "AlH3(NEtMe2)", "molecule_name": "(ethyldimethylamine)trihydridoaluminium", "structure_from": "One conformer of a single free molecule, which r²SCAN+rVV10 in our DFT code relaxed from the learned potential OrbMol's. Some such vapours are largely dimers, and some of these compounds may never have been made.", "series": ["Core levels of compounds of Al, as free molecules, changing the ligands"], "definition": "A binding energy is the energy that takes one electron out of that atom's core shell, with the other electrons relaxed and the nuclei held, as in the main line of an X-ray photoelectron spectrum (XPS). It counts from the vacuum level. A shift is this line less the other, so that a positive one is a higher binding energy. Its initial-state part is the change in the depth of the shell's Kohn–Sham level without a hole, and its final-state part is the rest, which is negative where the hole is better screened. Satellites, multiplets and vibrations are left out.", "method": "Plane-wave PAW DFT in VASP 6.6.1, in r²SCAN, HSE06, RPBE and PBEsol, all on that one structure, with a cutoff of 450 eV, real-space projectors, Gaussian smearing of 0.05 eV and a cube 16 Å wide, with the Coulomb kernel cut off. The PAW files are Al_GW, H, C and N_GW. Each energy is the difference of two self-consistent total energies, with and without the hole (ΔSCF). The hole is spherical and has no spin, and the rest of the core is frozen. The runs have no spin. The electron leaves the molecule. With a hole the bands' fillings are held, with few or no empty bands, so VASP's warnings of too few bands and of their order are expected. The energy is minimised until a step gains under 3 meV, or for at most 40 steps (twice, if those still gain over 30), in PBEsol from the ground state's orbitals, and then in each other functional from the last one's. That aims at the state which grows out of the ground state, though where the hole pulls an empty level down, electrons can drift into it. Charges are Bader's, from critic2, and count the hole's own. They're only a rough guide to a shift, since a hole makes its atom's basin swell, and the border between two atoms of one element moves easily.", "scale": "The calculation gives only differences, so each functional is made to match one measured line of each element, which no shift depends on: Al 2p3/2 at 72.7 eV from the Fermi level in aluminium (as given by Preobrajenski et al., 2021), with HSE06 made to match r²SCAN on AlCl3 gas instead; C 1s at 290.84 eV in CH4 gas (as given by Wang and Chong, 2025); N 1s at 405.52 eV in NH3 gas (as given by Jana and Herbert, 2023). ", "known_errors": "Our lab check was on free molecules. r²SCAN missed 90 measured shifts between two gases or two atoms of one by 0.14 eV on average, or 7% of their mean size (HSE06 by 0.16 eV, RPBE by 0.21 eV and PBEsol by 0.17 eV), and by 0.8 at most, and had the right sign in 86 of the 86 of 0.2 eV or more. That met our own marks. It didn't cover all of this molecule's elements. The scale of Al is set in a metallic crystal, and carries over to other materials less well. On such scales r²SCAN's binding energies of gases were off from measurements by -0.1 to +0.1 eV for Sn, -1.2 to -0.3 eV for Ti, -1.1 to -0.3 eV for Cr, +0.3 to +0.4 eV for Fe and +0.2 to +0.9 eV for Co (at most 0.3%), and no other element was tested. A distance between such a line and another element's has that error too, and shifts between like compounds should be surer. On the molecules by which we chose the PAW files, r²SCAN's shifts differed on average from those of all-electron PySCF, whose whole core relaxes, by 0.15 eV for Al (6%; 6 molecules; 0.09 eV in the final-state part alone), 0.05 eV for C (1%; 10 molecules; 0.03 eV in the final-state part alone) and 0.04 eV for N (1%; 8 molecules; 0.02 eV in the final-state part alone). A line also depends on its structure: bonds 0.02 Å shorter moved one molecule's Hf 4f by 0.22 eV.", "lines": [{"line": "Al 2p3/2", "atom": "Al1", "which_is": "Al bonded to 3 H and N", "atoms_like_it_with_itself": 1, "bond_lengths_ang": {"H": [1.6, 1.6, 1.6], "N": [2.05]}, "binding_energy_eV": {"r²SCAN": 78.41, "HSE06": 78.35, "RPBE": 78.38, "PBEsol": 78.36}, "shifts": [{"from": "free AlCl3's Al bonded to 3 Cl", "eV": {"r²SCAN": -4.23, "HSE06": -4.28, "RPBE": -4.01, "PBEsol": -4.05}, "initial-state_part_in_r²SCAN_eV": -4.06, "final-state_part_in_r²SCAN_eV": -0.17}], "in_r²SCAN": {"bader_charge_without_and_with_the_hole_e": [2.21, 2.2]}}, {"line": "C 1s", "atom": "C2", "which_is": "C bonded to 3 H and C", "atoms_like_it_with_itself": 1, "bond_lengths_ang": {"H": [1.09, 1.09, 1.09], "C": [1.51]}, "binding_energy_eV": {"r²SCAN": 290.97, "HSE06": 290.98, "RPBE": 290.92, "PBEsol": 290.97}, "shifts": [{"from": "free CH4's C bonded to 4 H", "eV": {"r²SCAN": 0.13, "HSE06": 0.14, "RPBE": 0.08, "PBEsol": 0.13}, "initial-state_part_in_r²SCAN_eV": 0.78, "final-state_part_in_r²SCAN_eV": -0.65}], "in_r²SCAN": {"bader_charge_without_and_with_the_hole_e": [0.01, -1.14]}}, {"line": "C 1s", "atom": "C3", "which_is": "C bonded to 2 H, N and C", "atoms_like_it_with_itself": 1, "bond_lengths_ang": {"H": [1.09, 1.1], "N": [1.49], "C": [1.51]}, "binding_energy_eV": {"r²SCAN": 292.07, "HSE06": 292.1, "RPBE": 291.98, "PBEsol": 292.08}, "shifts": [{"from": "free CH4's C bonded to 4 H", "eV": {"r²SCAN": 1.23, "HSE06": 1.26, "RPBE": 1.14, "PBEsol": 1.24}, "initial-state_part_in_r²SCAN_eV": 2.11, "final-state_part_in_r²SCAN_eV": -0.88}], "in_r²SCAN": {"bader_charge_without_and_with_the_hole_e": [0.33, -0.79]}}, {"line": "N 1s", "atom": "N4", "which_is": "N bonded to 3 C and Al", "atoms_like_it_with_itself": 1, "bond_lengths_ang": {"C": [1.48, 1.48, 1.49], "Al": [2.05]}, "binding_energy_eV": {"r²SCAN": 406.32, "HSE06": 406.4, "RPBE": 406.28, "PBEsol": 406.47}, "shifts": [{"from": "free NH3's N bonded to 3 H", "eV": {"r²SCAN": 0.8, "HSE06": 0.88, "RPBE": 0.76, "PBEsol": 0.95}, "initial-state_part_in_r²SCAN_eV": 2.47, "final-state_part_in_r²SCAN_eV": -1.67}], "in_r²SCAN": {"bader_charge_without_and_with_the_hole_e": [-1.24, -1.2]}}, {"line": "C 1s", "atom": "C5", "which_is": "C bonded to 3 H and N", "atoms_like_it_with_itself": 2, "bond_lengths_ang": {"H": [1.09, 1.09, 1.09], "N": [1.48]}, "binding_energy_eV": {"r²SCAN": 291.98, "HSE06": 292.0, "RPBE": 291.89, "PBEsol": 291.95}, "shifts": [{"from": "free CH4's C bonded to 4 H", "eV": {"r²SCAN": 1.14, "HSE06": 1.16, "RPBE": 1.05, "PBEsol": 1.11}, "initial-state_part_in_r²SCAN_eV": 1.86, "final-state_part_in_r²SCAN_eV": -0.72}], "in_r²SCAN": {"bader_charge_without_and_with_the_hole_e": [0.32, -0.81]}}], "agreement_of_the_functionals": {"shifts_whose_sign_they_agree_on": 4, "shifts_whose_sign_they_disagree_on": 0, "other_shifts_within_0.1_eV_of_zero_in_one_or_more": 1, "their_mean_span": "0.15 eV, or 10% of the shifts' mean size"}, "structure": {"about": "In Å. The atoms with lines are numbered.", "atoms": ["Al1 0.00 0.00 0.00", "C2 2.92 0.40 1.67", "C3 2.82 0.89 0.24", "N4 1.94 0.07 -0.65", "C5 1.93 0.70 -1.98", "H -0.68 -0.61 -1.32", "H -0.23 1.56 0.29", "H 0.06 -0.98 1.26", "C 2.46 -1.31 -0.77", "H 3.51 1.12 2.24", "H 3.41 -0.57 1.74", "H 1.94 0.32 2.13", "H 2.39 1.90 0.22", "H 3.81 0.94 -0.23", "H 2.42 -1.81 0.19", "H 1.83 -1.86 -1.47", "H 3.49 -1.30 -1.15", "H 1.31 0.11 -2.65", "H 2.95 0.76 -2.38", "H 1.51 1.70 -1.90"]}, "run_times": ["the ground state of a molecule in VASP, in PBEsol and then RPBE and then r²SCAN and then HSE06 (20 atoms): 206 s on 16 vCPUs (AMD EPYC).", "a core hole of a molecule in VASP, in PBEsol and then RPBE and then r²SCAN and then HSE06, 5 runs (20 atoms): 144 to 194 s each on 16 vCPUs (AMD EPYC, Intel Xeon)."]}